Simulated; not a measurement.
{"series": "A free film of antipolar orthorhombic (Pbca) Hf0.5Zr0.5O2 with (100) faces, 6 layers of cations thick, at its crystal's own lattice, with n × (O replaced by 2 F) on each face of the cell", "what_changes": "the number n", "about": "These values are gathered from the members' own records, and the series may have further members that aren't given here. A pair of members is compared in the methods that have both. The methods disagree on it if two put it in opposite orders, each by more than any stated margin, and it's otherwise too close to tell if one is within that margin. Signs are counted likewise. A percentage is null where the mean size is within the margin. Agreement between methods doesn't show that they're right.", "quantities": [{"quantity": "the mean surface energy of its two faces, against free HF and H2O at 0 K, in J/m²", "methods_and_checks": ["Single points, in VASP unless another code is named, on r²SCAN+rVV10 structures that the learned potential PET-MAD searched, at 0 K with static nuclei. One-shot HSE06 is HSE06's energy and levels on r²SCAN+rVV10's orbitals, without self-consistency. It hasn't been checked against measurements. A search with twice the effort, from another seed, found a lower form, by over 0.02 J/m², in 3 of 34 films with an ending or moved ions that keep their phase. The largest gain was 0.09 J/m², or 8% of their mean surface energy. The records give the forms so found, but a film with no such start may have missed as much."], "members": [{"member": "n = 1", "note": "The bare film that its change counts from is only metastable, 0.36 J/m² over one that has left the phase, in r²SCAN+rVV10.", "r²SCAN+rVV10": 0.583, "r²SCAN": 0.374, "PBEsol": 0.396, "LDA": 0.475, "one-shot HSE06": 0.361, "HSE06": 0.356}, {"member": "n = 2", "note": "It lies on another cut of the crystal than the one that breaks the fewest bonds, on which it ended higher or left its phase. Like films may lie on either cut, and a difference between them can be mainly due to that. The bare film that its change counts from lies on another cut of the crystal, so that change includes rearranging the film from one cut to the other. The bare film that its change counts from is only metastable, 0.36 J/m² over one that has left the phase, in r²SCAN+rVV10.", "r²SCAN+rVV10": -1.283, "r²SCAN": -1.435, "PBEsol": -1.183, "LDA": -1.337, "one-shot HSE06": -1.289, "HSE06": -1.293}], "agreement": {"margin": 0.02, "all methods": {"on_each_member's_sign": {"agree": 2, "disagree": 0}, "on_each_pair's_order": {"agree": 1, "disagree": 0}}, "r²SCAN against r²SCAN+rVV10": {"on_each_member's_sign": {"agree": 2, "disagree": 0}, "on_each_pair's_order": {"agree": 1, "disagree": 0}, "mean_difference": -0.181, "mean_absolute_difference_as_percent_of_the_mean_size": 19.3, "mean_absolute_difference_in_changes_between_members_as_percent_of_their_mean_size": 3.1}, "PBEsol against r²SCAN+rVV10": {"on_each_member's_sign": {"agree": 2, "disagree": 0}, "on_each_pair's_order": {"agree": 1, "disagree": 0}, "mean_difference": -0.0435, "mean_absolute_difference_as_percent_of_the_mean_size": 15.4, "mean_absolute_difference_in_changes_between_members_as_percent_of_their_mean_size": 15.4}, "LDA against r²SCAN+rVV10": {"on_each_member's_sign": {"agree": 2, "disagree": 0}, "on_each_pair's_order": {"agree": 1, "disagree": 0}, "mean_difference": -0.081, "mean_absolute_difference_as_percent_of_the_mean_size": 8.7, "mean_absolute_difference_in_changes_between_members_as_percent_of_their_mean_size": 2.9}, "one-shot HSE06 against r²SCAN+rVV10": {"on_each_member's_sign": {"agree": 2, "disagree": 0}, "on_each_pair's_order": {"agree": 1, "disagree": 0}, "mean_difference": -0.114, "mean_absolute_difference_as_percent_of_the_mean_size": 12.2, "mean_absolute_difference_in_changes_between_members_as_percent_of_their_mean_size": 11.6}, "HSE06 against r²SCAN+rVV10": {"on_each_member's_sign": {"agree": 2, "disagree": 0}, "on_each_pair's_order": {"agree": 1, "disagree": 0}, "mean_difference": -0.118, "mean_absolute_difference_as_percent_of_the_mean_size": 12.7, "mean_absolute_difference_in_changes_between_members_as_percent_of_their_mean_size": 11.6}}}, {"quantity": "the film's energy over the compound's usual crystal, against free HF and H2O at 0 K, in meV per cation", "methods_and_checks": ["Single points, in VASP unless another code is named, on r²SCAN+rVV10 structures that the learned potential PET-MAD searched, at 0 K with static nuclei. One-shot HSE06 is HSE06's energy and levels on r²SCAN+rVV10's orbitals, without self-consistency. It hasn't been checked against measurements. A search with twice the effort, from another seed, found a lower form, by over 0.02 J/m², in 3 of 34 films with an ending or moved ions that keep their phase. The largest gain was 0.09 J/m², or 8% of their mean surface energy. The records give the forms so found, but a film with no such start may have missed as much."], "members": [{"member": "n = 1", "note": "The bare film that its change counts from is only metastable, 0.36 J/m² over one that has left the phase, in r²SCAN+rVV10.", "r²SCAN+rVV10": 182.5, "r²SCAN": 144.1, "PBEsol": 150.0, "LDA": 158.0, "one-shot HSE06": 154.5, "HSE06": 153.7}, {"member": "n = 2", "note": "It lies on another cut of the crystal than the one that breaks the fewest bonds, on which it ended higher or left its phase. Like films may lie on either cut, and a difference between them can be mainly due to that. The bare film that its change counts from lies on another cut of the crystal, so that change includes rearranging the film from one cut to the other. The bare film that its change counts from is only metastable, 0.36 J/m² over one that has left the phase, in r²SCAN+rVV10.", "r²SCAN+rVV10": -332.4, "r²SCAN": -355.1, "PBEsol": -285.5, "LDA": -342.1, "one-shot HSE06": -301.0, "HSE06": -301.4}], "agreement": {"margin": 3.0, "all methods": {"on_each_member's_sign": {"agree": 2, "disagree": 0}, "on_each_pair's_order": {"agree": 1, "disagree": 0}}, "r²SCAN against r²SCAN+rVV10": {"on_each_member's_sign": {"agree": 2, "disagree": 0}, "on_each_pair's_order": {"agree": 1, "disagree": 0}, "mean_difference": -30.6, "mean_absolute_difference_as_percent_of_the_mean_size": 11.9, "mean_absolute_difference_in_changes_between_members_as_percent_of_their_mean_size": 3.0}, "PBEsol against r²SCAN+rVV10": {"on_each_member's_sign": {"agree": 2, "disagree": 0}, "on_each_pair's_order": {"agree": 1, "disagree": 0}, "mean_difference": 7.2, "mean_absolute_difference_as_percent_of_the_mean_size": 15.4, "mean_absolute_difference_in_changes_between_members_as_percent_of_their_mean_size": 15.4}, "LDA against r²SCAN+rVV10": {"on_each_member's_sign": {"agree": 2, "disagree": 0}, "on_each_pair's_order": {"agree": 1, "disagree": 0}, "mean_difference": -17.1, "mean_absolute_difference_as_percent_of_the_mean_size": 6.6, "mean_absolute_difference_in_changes_between_members_as_percent_of_their_mean_size": 2.9}, "one-shot HSE06 against r²SCAN+rVV10": {"on_each_member's_sign": {"agree": 2, "disagree": 0}, "on_each_pair's_order": {"agree": 1, "disagree": 0}, "mean_difference": 1.7, "mean_absolute_difference_as_percent_of_the_mean_size": 11.5, "mean_absolute_difference_in_changes_between_members_as_percent_of_their_mean_size": 11.5}, "HSE06 against r²SCAN+rVV10": {"on_each_member's_sign": {"agree": 2, "disagree": 0}, "on_each_pair's_order": {"agree": 1, "disagree": 0}, "mean_difference": 1.1, "mean_absolute_difference_as_percent_of_the_mean_size": 11.6, "mean_absolute_difference_in_changes_between_members_as_percent_of_their_mean_size": 11.6}}}, {"quantity": "the film's gap, in eV", "methods_and_checks": ["Single points, in VASP unless another code is named, on r²SCAN+rVV10 structures that the learned potential PET-MAD searched, at 0 K with static nuclei. One-shot HSE06 is HSE06's energy and levels on r²SCAN+rVV10's orbitals, without self-consistency. The crystals' ionisation energies in HSE06, one-shot or self-consistent, against 9 from photoemission on oxides and GaN: 7% off on average (our mark is 10%), and 3 are too large in size; the changes between them are 71% off (mark 50%), and 24 of 27 go the right way. This missed our marks. A search with twice the effort, from another seed, found a lower form, by over 0.02 J/m², in 3 of 34 films with an ending or moved ions that keep their phase. The largest gain was 0.09 J/m², or 8% of their mean surface energy. The records give the forms so found, but a film with no such start may have missed as much. One-shot gaps are wider than self-consistent ones by 10% in TiO2, 32% in CeO2, and within 5% of them in our other compounds that had both."], "members": [{"member": "n = 1", "note": "The bare film that its change counts from is only metastable, 0.36 J/m² over one that has left the phase, in r²SCAN+rVV10.", "r²SCAN+rVV10": 4.62, "one-shot HSE06": 5.86, "HSE06": 5.75}, {"member": "n = 2", "note": "It lies on another cut of the crystal than the one that breaks the fewest bonds, on which it ended higher or left its phase. Like films may lie on either cut, and a difference between them can be mainly due to that. The bare film that its change counts from lies on another cut of the crystal, so that change includes rearranging the film from one cut to the other. The bare film that its change counts from is only metastable, 0.36 J/m² over one that has left the phase, in r²SCAN+rVV10.", "r²SCAN+rVV10": 4.54, "one-shot HSE06": 5.79, "HSE06": 5.69}], "agreement": {"margin": 0.05, "all methods": {"on_each_member's_sign": {"agree": 2, "disagree": 0}, "on_each_pair's_order": {"agree": 1, "disagree": 0}}, "one-shot HSE06 against r²SCAN+rVV10": {"on_each_member's_sign": {"agree": 2, "disagree": 0}, "on_each_pair's_order": {"agree": 1, "disagree": 0}, "mean_difference": 1.25, "mean_absolute_difference_as_percent_of_the_mean_size": 27.2, "mean_absolute_difference_in_changes_between_members_as_percent_of_their_mean_size": 12.5}, "HSE06 against r²SCAN+rVV10": {"on_each_member's_sign": {"agree": 2, "disagree": 0}, "on_each_pair's_order": {"agree": 1, "disagree": 0}, "mean_difference": 1.14, "mean_absolute_difference_as_percent_of_the_mean_size": 24.9, "mean_absolute_difference_in_changes_between_members_as_percent_of_their_mean_size": 25.0}}}, {"quantity": "the crystal's ionisation energy through the film's faces, as their mean, in eV", "methods_and_checks": ["Single points, in VASP unless another code is named, on r²SCAN+rVV10 structures that the learned potential PET-MAD searched, at 0 K with static nuclei. One-shot HSE06 is HSE06's energy and levels on r²SCAN+rVV10's orbitals, without self-consistency. The crystals' ionisation energies in HSE06, one-shot or self-consistent, against 9 from photoemission on oxides and GaN: 7% off on average (our mark is 10%), and 3 are too large in size; the changes between them are 71% off (mark 50%), and 24 of 27 go the right way. This missed our marks. A search with twice the effort, from another seed, found a lower form, by over 0.02 J/m², in 3 of 34 films with an ending or moved ions that keep their phase. The largest gain was 0.09 J/m², or 8% of their mean surface energy. The records give the forms so found, but a film with no such start may have missed as much. One-shot gaps are wider than self-consistent ones by 10% in TiO2, 32% in CeO2, and within 5% of them in our other compounds that had both."], "members": [{"member": "n = 1", "note": "The bare film that its change counts from is only metastable, 0.36 J/m² over one that has left the phase, in r²SCAN+rVV10.", "r²SCAN+rVV10": 9.02, "one-shot HSE06": 9.78, "HSE06": 9.86}, {"member": "n = 2", "note": "It lies on another cut of the crystal than the one that breaks the fewest bonds, on which it ended higher or left its phase. Like films may lie on either cut, and a difference between them can be mainly due to that. The bare film that its change counts from lies on another cut of the crystal, so that change includes rearranging the film from one cut to the other. The bare film that its change counts from is only metastable, 0.36 J/m² over one that has left the phase, in r²SCAN+rVV10.", "r²SCAN+rVV10": 8.24, "one-shot HSE06": 9.0, "HSE06": 9.05}], "agreement": {"margin": 0.05, "all methods": {"on_each_member's_sign": {"agree": 2, "disagree": 0}, "on_each_pair's_order": {"agree": 1, "disagree": 0}}, "one-shot HSE06 against r²SCAN+rVV10": {"on_each_member's_sign": {"agree": 2, "disagree": 0}, "on_each_pair's_order": {"agree": 1, "disagree": 0}, "mean_difference": 0.76, "mean_absolute_difference_as_percent_of_the_mean_size": 8.8, "mean_absolute_difference_in_changes_between_members_as_percent_of_their_mean_size": 0.0}, "HSE06 against r²SCAN+rVV10": {"on_each_member's_sign": {"agree": 2, "disagree": 0}, "on_each_pair's_order": {"agree": 1, "disagree": 0}, "mean_difference": 0.825, "mean_absolute_difference_as_percent_of_the_mean_size": 9.6, "mean_absolute_difference_in_changes_between_members_as_percent_of_their_mean_size": 3.8}}}, {"quantity": "the energy of the change from the bare film, against free HF and H2O at 0 K, in eV for each (O replaced by 2 F)", "methods_and_checks": ["Single points, in VASP unless another code is named, on r²SCAN+rVV10 structures that the learned potential PET-MAD searched, at 0 K with static nuclei. One-shot HSE06 is HSE06's energy and levels on r²SCAN+rVV10's orbitals, without self-consistency. It hasn't been checked against measurements. A search with twice the effort, from another seed, found a lower form, by over 0.02 J/m², in 3 of 34 films with an ending or moved ions that keep their phase. The largest gain was 0.09 J/m², or 8% of their mean surface energy. The records give the forms so found, but a film with no such start may have missed as much."], "members": [{"member": "n = 1", "note": "The bare film that its change counts from is only metastable, 0.36 J/m² over one that has left the phase, in r²SCAN+rVV10.", "r²SCAN+rVV10": -2.733, "r²SCAN": -2.667, "PBEsol": -2.374, "LDA": -2.609, "one-shot HSE06": -2.461, "HSE06": -2.461}, {"member": "n = 2", "note": "It lies on another cut of the crystal than the one that breaks the fewest bonds, on which it ended higher or left its phase. Like films may lie on either cut, and a difference between them can be mainly due to that. The bare film that its change counts from lies on another cut of the crystal, so that change includes rearranging the film from one cut to the other. The bare film that its change counts from is only metastable, 0.36 J/m² over one that has left the phase, in r²SCAN+rVV10.", "r²SCAN+rVV10": -2.911, "r²SCAN": -2.831, "PBEsol": -2.494, "LDA": -2.805, "one-shot HSE06": -2.597, "HSE06": -2.596}], "agreement": {"margin": 0.03, "all methods": {"on_each_member's_sign": {"agree": 2, "disagree": 0}, "on_each_pair's_order": {"agree": 1, "disagree": 0}}, "r²SCAN against r²SCAN+rVV10": {"on_each_member's_sign": {"agree": 2, "disagree": 0}, "on_each_pair's_order": {"agree": 1, "disagree": 0}, "mean_difference": 0.073, "mean_absolute_difference_as_percent_of_the_mean_size": 2.6, "mean_absolute_difference_in_changes_between_members_as_percent_of_their_mean_size": 7.9}, "PBEsol against r²SCAN+rVV10": {"on_each_member's_sign": {"agree": 2, "disagree": 0}, "on_each_pair's_order": {"agree": 1, "disagree": 0}, "mean_difference": 0.388, "mean_absolute_difference_as_percent_of_the_mean_size": 13.7, "mean_absolute_difference_in_changes_between_members_as_percent_of_their_mean_size": 32.6}, "LDA against r²SCAN+rVV10": {"on_each_member's_sign": {"agree": 2, "disagree": 0}, "on_each_pair's_order": {"agree": 1, "disagree": 0}, "mean_difference": 0.115, "mean_absolute_difference_as_percent_of_the_mean_size": 4.1, "mean_absolute_difference_in_changes_between_members_as_percent_of_their_mean_size": 10.1}, "one-shot HSE06 against r²SCAN+rVV10": {"on_each_member's_sign": {"agree": 2, "disagree": 0}, "on_each_pair's_order": {"agree": 1, "disagree": 0}, "mean_difference": 0.293, "mean_absolute_difference_as_percent_of_the_mean_size": 10.4, "mean_absolute_difference_in_changes_between_members_as_percent_of_their_mean_size": 23.6}, "HSE06 against r²SCAN+rVV10": {"on_each_member's_sign": {"agree": 2, "disagree": 0}, "on_each_pair's_order": {"agree": 1, "disagree": 0}, "mean_difference": 0.294, "mean_absolute_difference_as_percent_of_the_mean_size": 10.4, "mean_absolute_difference_in_changes_between_members_as_percent_of_their_mean_size": 24.2}}}, {"quantity": "the mean surface stress, in N/m", "methods_and_checks": ["Single points, in VASP unless another code is named, on r²SCAN+rVV10 structures that the learned potential PET-MAD searched, at 0 K with static nuclei. One-shot HSE06 is HSE06's energy and levels on r²SCAN+rVV10's orbitals, without self-consistency. It hasn't been checked against measurements. A search with twice the effort, from another seed, found a lower form, by over 0.02 J/m², in 3 of 34 films with an ending or moved ions that keep their phase. The largest gain was 0.09 J/m², or 8% of their mean surface energy. The records give the forms so found, but a film with no such start may have missed as much."], "members": [{"member": "n = 1", "note": "The bare film that its change counts from is only metastable, 0.36 J/m² over one that has left the phase, in r²SCAN+rVV10.", "r²SCAN+rVV10": -0.27}, {"member": "n = 2", "note": "It lies on another cut of the crystal than the one that breaks the fewest bonds, on which it ended higher or left its phase. Like films may lie on either cut, and a difference between them can be mainly due to that. The bare film that its change counts from lies on another cut of the crystal, so that change includes rearranging the film from one cut to the other. The bare film that its change counts from is only metastable, 0.36 J/m² over one that has left the phase, in r²SCAN+rVV10.", "r²SCAN+rVV10": 0.6}]}]}